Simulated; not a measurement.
{"material": "Sc₂Sb on InP(110)", "family": "metallic compounds on III–V and II–VI semiconductors", "design": {"semiconductor": "InP", "face": "(110)", "contact": "Sc2Sb"}, "name": "Sc₂Sb on InP(110)", "semiconductor": "InP", "semiconductor_face": "(110)", "contact": "Sc2Sb", "contact_structure": "relaxed from COD 8100587", "contact_space_group": "P4/nmm", "spin": "none, so any magnetic order is left out", "terminating_element": null, "segregated_element": null, "method": "Periodic cells of alternating semiconductor and contact, each with two interfaces and its own orientation of the contact, which takes the strain. The learned potential PET-MAD chose each cell's endings and arrangement. Our DFT code then relaxed all but the semiconductor's middle in r²SCAN (PAW, 480 eV). A barrier joins r²SCAN's Fermi level to the bulk's HSE06 band edges through the electrostatic potential in that middle, with spin–orbit coupling in the valence edge. It and the interface energy are means of the cell's two interfaces. The interface energy is against the bulk semiconductor and the strained contact, whose strain energy is the learned potential's, at the chemical potentials given, which are in the middle of any range that is left free, and against the pure element for any added atoms. That with no reservoir has each cell at the potentials that favour it least, of those that the two crystals allow. A relaxation has settled once its forces are under 0.12 eV/Å and the next step promises under 0.03 eV, or once they are under 0.35 eV/Å and two steps have gained under 0.03 eV.", "check_against_measurements": {"summary": "This method failed its comparison with measurements on such contacts. Against 47 published barriers of cleanly laid contacts on III–V crystals, nearly all pure metals and two on an antimony-covered face, it was 0.30 eV off (root mean square), and 0.19 eV too low on average. The difference between two contacts on one crystal was 0.22 eV off, which is worse than the 0.17 eV of predicting none, though the difference between two semiconductors under one metal did beat that. These compounds, the ordered alloys and interface energies are unchecked. So these values are this method's, and aren't known to be a real contact's.", "properties": {}}, "notes": ["every interface is clean and at 0 K; the search lets the outer 3 to 4 Å of each crystal mix, which for a reactive metal can take up most or all of the contact, as that may be only 11 Å thick", "the search is short and can miss the lowest arrangement, and the barriers have no image lowering or band bending", "the k-mesh is shifted to leave out the zone's centre, so states at a band's very edge aren't sampled; a negative barrier means that the Fermi level lies in the band, and its size is rough", "VASP supplied the band edges' small steps from the k-mesh to the true extrema, and the spin–orbit shift"], "caution": "Some of these results are doubtful; see the notes after them.", "electron_barrier_eV": 0.14, "hole_barrier_eV": 1.2, "hse06_band_gap_eV": 1.34, "interface_energy_J_per_m2": -1.0, "interface_energy_with_no_reservoir_J_per_m2": -0.35, "values_are": "means over the cells", "cells_without_a_result": 0, "barrier_standard_error_eV": 0.09, "barrier_standard_error_is": "from the difference between a cell's two interfaces", "chemical_potentials_against_the_elements_eV": {"In": -0.38, "P": -0.38, "Sc": -0.69, "Sb": -1.37}, "cells": [{"contact_face": "(001)", "contact_strains_percent": [5.0, -1.0], "area_angstrom2": 73.9, "formula": "In37P40Sb16Sc38", "electron_barrier_eV": 0.14, "hole_barrier_eV": 1.2, "interface_energy_J_per_m2": -0.96, "rough_electron_barriers_at_the_semiconductors_upper_and_lower_faces_from_the_field_in_its_middle_eV": [0.27, 0.01], "k_mesh": [4, 2, 1], "largest_force_eV_per_angstrom": 0.117, "relaxation_settled": true, "thickest_mixed_layer_angstrom": 3.6, "contact_atoms": 54, "contact_atoms_over_3.6_angstrom_from_the_semiconductors": 32, "structure_from_the_learned_potential": {"lattice_angstrom": [[0.0, 5.904, 0.0], [-12.523, 0.0, 0.0], [-5.543, -2.895, 43.54]], "species": ["Sc", "Sc", "Sb", "Sb", "Sc", "Sc", "Sb", "Sb", "P", "P", "Sc", "P", "Sc", "Sc", "In", "Sc", "Sc", "In", "Sc", "In", "In", "P", "P", "In", "P", "P", "P", "In", "P", "In", "In", "In", "In", "In", "P", "P", "P", "In", "In", "In", "P", "P", "P", "In", "In", "In", "P", "P", "P", "In", "In", "In", "P", "P", "P", "In", "In", "In", "P", "P", "P", "In", "In", "In", "P", "P", "P", "P", "P", "In", "In", "P", "In", "In", "In", "P", "P", "In", "In", "In", "In", "Sc", "P", "P", "In", "In", "Sc", "P", "P", "P", "Sc", "Sc", "P", "Sc", "P", "Sc", "Sc", "Sc", "P", "Sb", "Sb", "Sb", "Sb", "Sc", "Sc", "Sc", "Sc", "Sc", "Sc", "Sc", "Sc", "Sb", "Sb", "Sb", "Sb", "Sc", "Sc", "Sc", "Sc", "Sc", "Sc", "Sc", "Sc", "Sb", "Sb", "Sb", "Sb", "Sc", "Sc", "Sc", "Sc"], "cartesian_positions_angstrom": [[-8.378, 2.049, -15.258], [-5.185, 4.99, -15.162], [-11.412, 2.041, -15.247], [-8.281, 4.99, -15.212], [-1.896, 2.04, -15.098], [-11.342, 4.994, -15.095], [-4.982, 2.053, -15.034], [-1.987, 4.974, -14.77], [-5.71, 4.959, -12.61], [-8.516, 1.953, -12.608], [-6.13, 1.568, -12.517], [-10.9, 5.011, -12.479], [-10.989, 2.04, -12.499], [-8.315, 4.63, -12.324], [-1.32, 1.901, -12.018], [-0.839, 4.874, -11.903], [-3.836, 3.446, -11.828], [-3.671, 0.47, -11.154], [-10.544, 5.853, -9.958], [-6.206, 2.801, -9.716], [-10.565, 2.841, -9.602], [-8.418, 4.458, -9.554], [-4.142, 4.486, -9.34], [-2.068, 2.932, -9.35], [-0.06, 4.554, -9.299], [-6.272, 1.561, -7.39], [-10.387, 1.452, -7.366], [-8.262, 5.865, -7.344], [-2.103, 1.495, -7.276], [-4.217, 0.058, -7.249], [-0.022, 0.074, -7.194], [-10.436, 2.952, -5.218], [-6.262, 2.952, -5.218], [-2.087, 2.952, -5.218], [0.0, 4.428, -5.218], [-8.349, 4.428, -5.218], [-4.174, 4.428, -5.218], [-8.349, 0.0, -3.131], [-4.174, 0.0, -3.131], [0.0, 0.0, -3.131], [-10.436, 1.476, -3.131], [-6.262, 1.476, -3.131], [-2.087, 1.476, -3.131], [-6.262, 2.952, -1.044], [-2.087, 2.952, -1.044], [-10.436, 2.952, -1.044], [-8.349, 4.428, -1.044], [-4.174, 4.428, -1.044], [0.0, 4.428, -1.044], [-4.174, 0.0, 1.044], [0.0, 0.0, 1.044], [-8.349, 0.0, 1.044], [-6.262, 1.476, 1.044], [-2.087, 1.476, 1.044], [-10.436, 1.476, 1.044], [-2.087, 2.952, 3.131], [-10.436, 2.952, 3.131], [-6.262, 2.952, 3.131], [-4.174, 4.428, 3.131], [0.0, 4.428, 3.131], [-8.349, 4.428, 3.131], [0.0, 0.0, 5.218], [-8.349, 0.0, 5.218], [-4.174, 0.0, 5.218], [-2.087, 1.476, 5.218], [-10.436, 1.476, 5.218], [-6.262, 1.476, 5.218], [-8.347, 4.341, 7.244], [-4.226, 4.404, 7.269], [-10.464, 2.91, 7.305], [-6.258, 2.869, 7.328], [-12.499, 4.466, 7.333], [-2.095, 2.959, 7.379], [-8.292, 5.708, 9.317], [-4.361, 5.779, 9.417], [-10.237, 1.536, 9.496], [-6.396, 1.524, 9.542], [-12.308, 5.759, 9.618], [-2.094, 1.586, 9.865], [-11.993, 3.094, 10.754], [-5.618, 3.572, 11.064], [-8.536, 2.004, 11.66], [-8.107, 4.605, 11.677], [-3.576, 2.254, 12.159], [-3.472, 5.366, 12.293], [-10.697, 5.238, 12.489], [-1.187, 1.859, 12.864], [-10.967, 2.033, 13.174], [-0.824, 5.034, 13.319], [-7.056, 1.918, 13.885], [-7.305, 5.022, 14.201], [-4.508, 1.829, 14.618], [-4.824, 5.004, 14.915], [-9.237, 1.937, 15.094], [-9.824, 5.024, 15.106], [-12.016, 3.524, 15.161], [-2.416, 4.638, 15.212], [-12.081, 0.536, 15.239], [-1.772, 2.044, 15.32], [-7.522, 5.062, 17.51], [-10.731, 2.081, 17.576], [-0.934, 5.023, 17.595], [-4.543, 2.14, 17.593], [-4.695, 5.101, 17.714], [-10.38, 5.03, 17.87], [-1.512, 2.066, 17.88], [-7.484, 2.108, 18.068], [-4.404, 2.087, 20.431], [-1.254, 5.036, 20.436], [-10.602, 2.089, 20.464], [-7.527, 5.048, 20.436], [-1.258, 2.085, 20.853], [-10.621, 5.042, 20.89], [-7.527, 2.094, 20.953], [-4.409, 5.043, 20.836], [-2.83, 0.61, 23.008], [-12.204, 3.563, 23.034], [-9.078, 0.612, 23.106], [-5.957, 3.571, 23.069], [-2.83, 3.564, 23.008], [-12.204, 0.612, 23.037], [-9.079, 3.571, 23.109], [-5.957, 0.61, 23.071], [-4.392, 2.092, 25.218], [-1.258, 5.04, 25.186], [-10.652, 2.094, 25.255], [-7.513, 5.042, 25.296], [-1.27, 2.086, 25.569], [-10.65, 5.047, 25.671], [-7.5, 2.09, 25.803], [-4.372, 5.043, 25.537]]}, "structure_relaxed_in_r2scan": {"lattice_angstrom": [[0.0, 5.904, 0.0], [-12.523, 0.0, 0.0], [-5.574, -2.936, 43.543]], "species": ["Sc", "Sc", "Sb", "Sb", "Sc", "Sc", "Sb", "Sb", "P", "P", "Sc", "P", "Sc", "Sc", "In", "Sc", "Sc", "In", "Sc", "In", "In", "P", "P", "In", "P", "P", "P", "In", "P", "In", "In", "In", "In", "In", "P", "P", "P", "In", "In", "In", "P", "P", "P", "In", "In", "In", "P", "P", "P", "In", "In", "In", "P", "P", "P", "In", "In", "In", "P", "P", "P", "In", "In", "In", "P", "P", "P", "P", "P", "In", "In", "P", "In", "In", "In", "P", "P", "In", "In", "In", "In", "Sc", "P", "P", "In", "In", "Sc", "P", "P", "P", "Sc", "Sc", "P", "Sc", "P", "Sc", "Sc", "Sc", "P", "Sb", "Sb", "Sb", "Sb", "Sc", "Sc", "Sc", "Sc", "Sc", "Sc", "Sc", "Sc", "Sb", "Sb", "Sb", "Sb", "Sc", "Sc", "Sc", "Sc", "Sc", "Sc", "Sc", "Sc", "Sb", "Sb", "Sb", "Sb", "Sc", "Sc", "Sc", "Sc"], "cartesian_positions_angstrom": [[-8.328, 2.023, -15.259], [-5.199, 4.976, -15.165], [-11.382, 2.028, -15.256], [-8.263, 4.961, -15.235], [-1.89, 2.065, -15.051], [-11.303, 4.976, -15.15], [-5.052, 2.036, -15.085], [-1.942, 4.992, -14.859], [-5.683, 4.991, -12.628], [-8.485, 1.966, -12.595], [-6.093, 1.622, -12.483], [-10.903, 5.043, -12.53], [-10.952, 2.041, -12.51], [-8.299, 4.702, -12.364], [-1.314, 1.837, -11.964], [-0.836, 4.821, -11.948], [-3.867, 3.442, -11.728], [-3.675, 0.427, -11.156], [-10.59, 5.876, -10.035], [-6.273, 2.808, -9.726], [-10.489, 2.841, -9.579], [-8.441, 4.535, -9.574], [-4.166, 4.464, -9.305], [-2.064, 2.926, -9.339], [-0.019, 4.499, -9.309], [-6.292, 1.568, -7.39], [-10.41, 1.453, -7.35], [-8.284, 5.871, -7.347], [-2.111, 1.479, -7.268], [-4.242, 0.056, -7.257], [-0.027, 0.05, -7.222], [-10.436, 2.952, -5.218], [-6.262, 2.952, -5.218], [-2.087, 2.952, -5.218], [0.0, 4.428, -5.218], [-8.349, 4.428, -5.218], [-4.174, 4.428, -5.218], [-8.349, 0.0, -3.131], [-4.174, 0.0, -3.131], [0.0, 0.0, -3.131], [-10.436, 1.476, -3.131], [-6.262, 1.476, -3.131], [-2.087, 1.476, -3.131], [-6.262, 2.952, -1.044], [-2.087, 2.952, -1.044], [-10.436, 2.952, -1.044], [-8.349, 4.428, -1.044], [-4.174, 4.428, -1.044], [0.0, 4.428, -1.044], [-4.174, 0.0, 1.044], [0.0, 0.0, 1.044], [-8.349, 0.0, 1.044], [-6.262, 1.476, 1.044], [-2.087, 1.476, 1.044], [-10.436, 1.476, 1.044], [-2.087, 2.952, 3.131], [-10.436, 2.952, 3.131], [-6.262, 2.952, 3.131], [-4.174, 4.428, 3.131], [0.0, 4.428, 3.131], [-8.349, 4.428, 3.131], [0.0, 0.0, 5.218], [-8.349, 0.0, 5.218], [-4.174, 0.0, 5.218], [-2.087, 1.476, 5.218], [-10.436, 1.476, 5.218], [-6.262, 1.476, 5.218], [-8.34, 4.392, 7.257], [-4.176, 4.441, 7.292], [-10.432, 2.91, 7.328], [-6.244, 2.936, 7.307], [-12.489, 4.438, 7.294], [-2.071, 2.916, 7.416], [-8.304, 5.762, 9.345], [-4.477, 5.822, 9.429], [-10.236, 1.596, 9.551], [-6.404, 1.631, 9.524], [-12.26, 5.788, 9.55], [-2.088, 1.606, 9.946], [-12.006, 3.222, 10.87], [-5.529, 3.608, 11.04], [-8.432, 2.043, 11.658], [-7.948, 4.624, 11.692], [-3.434, 2.843, 12.377], [-3.326, 5.632, 12.099], [-10.499, 5.331, 12.475], [-1.131, 1.688, 12.858], [-10.971, 2.026, 13.228], [-0.506, 4.964, 13.28], [-7.06, 1.863, 13.958], [-7.301, 5.1, 14.271], [-4.469, 1.709, 14.608], [-4.894, 4.963, 15.068], [-9.246, 2.214, 15.093], [-9.835, 4.926, 15.133], [-12.083, 3.482, 15.232], [-2.512, 4.483, 14.684], [-12.047, 0.503, 15.261], [-1.774, 1.943, 15.292], [-7.56, 4.91, 17.562], [-10.715, 1.996, 17.582], [-1.161, 4.95, 17.439], [-4.575, 2.019, 17.603], [-4.649, 4.98, 17.678], [-10.494, 4.958, 17.852], [-1.575, 2.017, 17.839], [-7.525, 1.969, 18.039], [-4.438, 2.042, 20.44], [-1.29, 4.99, 20.374], [-10.619, 2.039, 20.47], [-7.582, 4.99, 20.453], [-1.288, 2.039, 20.819], [-10.666, 4.991, 20.862], [-7.548, 2.042, 20.941], [-4.444, 4.992, 20.83], [-2.85, 0.568, 22.98], [-12.235, 3.52, 22.99], [-9.105, 0.565, 23.083], [-5.99, 3.53, 23.055], [-2.852, 3.523, 22.982], [-12.228, 0.575, 22.998], [-9.105, 3.527, 23.084], [-5.99, 0.566, 23.06], [-4.411, 2.052, 25.214], [-1.28, 5.0, 25.174], [-10.677, 2.056, 25.245], [-7.539, 5.004, 25.306], [-1.288, 2.052, 25.53], [-10.684, 5.01, 25.62], [-7.526, 2.047, 25.745], [-4.385, 5.005, 25.517]]}}, {"contact_face": "(001)", "contact_strains_percent": [-1.0, -6.7], "area_angstrom2": 98.6, "formula": "In44P50Sb18Sc47", "electron_barrier_eV": 0.08, "hole_barrier_eV": 1.25, "interface_energy_J_per_m2": -1.04, "rough_electron_barriers_at_the_semiconductors_upper_and_lower_faces_from_the_field_in_its_middle_eV": [0.23, -0.07], "depth_of_the_deepest_atom_whose_bonding_differs_from_the_bulks_angstrom": 3.9, "k_mesh": [4, 2, 1], "largest_force_eV_per_angstrom": 0.082, "relaxation_settled": true, "thickest_mixed_layer_angstrom": 3.9, "contact_atoms": 65, "contact_atoms_over_3.6_angstrom_from_the_semiconductors": 32, "structure_from_the_learned_potential": {"lattice_angstrom": [[8.349, 0.0, 0.0], [0.0, 11.807, 0.0], [-2.2, -4.679, 38.58]], "species": ["Sc", "Sc", "Sc", "Sc", "Sc", "Sc", "Sb", "Sb", "Sb", "Sb", "Sb", "Sb", "P", "In", "In", "Sc", "Sc", "Sc", "Sc", "P", "P", "Sc", "P", "Sc", "Sc", "P", "In", "In", "In", "Sc", "Sc", "Sc", "P", "Sc", "In", "P", "P", "In", "P", "P", "P", "In", "P", "P", "In", "In", "In", "In", "In", "In", "In", "P", "P", "P", "P", "In", "In", "In", "In", "P", "P", "P", "P", "In", "In", "In", "In", "P", "P", "P", "P", "In", "In", "In", "In", "P", "P", "P", "P", "In", "In", "In", "In", "P", "P", "P", "P", "In", "In", "In", "In", "P", "P", "P", "P", "In", "In", "P", "P", "P", "In", "In", "P", "In", "In", "In", "P", "P", "In", "P", "P", "In", "P", "P", "P", "Sc", "Sc", "Sc", "Sc", "Sc", "Sc", "P", "P", "Sc", "Sc", "Sc", "Sc", "Sc", "Sc", "Sb", "Sb", "Sb", "Sb", "Sb", "Sb", "Sc", "Sc", "Sc", "Sc", "Sc", "Sc", "Sc", "Sc", "Sc", "Sc", "Sc", "Sc", "Sb", "Sb", "Sb", "Sb", "Sb", "Sb", "Sc", "Sc", "Sc", "Sc", "Sc", "Sc"], "cartesian_positions_angstrom": [[2.165, 8.107, -16.204], [2.203, 0.146, -16.139], [6.427, 7.958, -16.171], [6.354, 0.042, -16.101], [2.223, 4.01, -16.119], [6.345, 4.181, -16.065], [4.282, 9.938, -15.881], [0.021, 2.061, -15.71], [0.27, 6.06, -15.68], [0.105, 9.996, -15.643], [4.366, 2.083, -15.523], [4.124, 6.133, -15.379], [6.829, 4.059, -13.564], [1.966, 1.806, -13.414], [6.85, 6.742, -13.311], [4.554, 8.608, -13.334], [6.431, 1.546, -13.134], [4.372, 4.168, -12.973], [1.792, 6.697, -12.943], [5.726, 10.879, -12.772], [2.219, 9.257, -12.61], [8.098, 9.965, -12.558], [1.973, 4.234, -12.197], [3.352, 11.473, -11.865], [7.984, 4.137, -11.379], [4.562, 1.971, -11.382], [4.569, 6.632, -11.071], [0.453, 0.957, -11.074], [8.1, 7.177, -10.822], [6.099, 0.084, -10.185], [2.056, 8.932, -9.98], [2.557, 2.689, -9.871], [8.224, 10.44, -9.664], [2.037, 5.763, -9.606], [6.011, 8.716, -9.501], [4.056, 10.489, -9.46], [4.33, 4.662, -9.284], [6.304, 3.006, -9.252], [0.353, 4.046, -8.882], [2.064, 7.547, -7.545], [2.123, 1.6, -7.446], [0.127, 11.815, -7.351], [6.246, 1.345, -7.31], [6.266, 7.456, -7.285], [4.04, 11.809, -7.238], [8.337, 5.983, -7.21], [4.169, 6.055, -7.142], [2.087, 2.952, -5.218], [2.087, 8.855, -5.218], [6.262, 2.952, -5.218], [6.262, 8.855, -5.218], [0.0, 10.331, -5.218], [0.0, 4.428, -5.218], [4.174, 10.331, -5.218], [4.174, 4.428, -5.218], [4.174, 5.904, -3.131], [4.174, 0.0, -3.131], [0.0, 5.904, -3.131], [0.0, 0.0, -3.131], [2.087, 1.476, -3.131], [2.087, 7.38, -3.131], [6.262, 1.476, -3.131], [6.262, 7.38, -3.131], [6.262, 8.855, -1.044], [6.262, 2.952, -1.044], [2.087, 8.855, -1.044], [2.087, 2.952, -1.044], [4.174, 4.428, -1.044], [4.174, 10.331, -1.044], [0.0, 4.428, -1.044], [0.0, 10.331, -1.044], [0.0, 0.0, 1.044], [0.0, 5.904, 1.044], [4.174, 0.0, 1.044], [4.174, 5.904, 1.044], [6.262, 7.38, 1.044], [6.262, 1.476, 1.044], [2.087, 7.38, 1.044], [2.087, 1.476, 1.044], [2.087, 2.952, 3.131], [2.087, 8.855, 3.131], [6.262, 2.952, 3.131], [6.262, 8.855, 3.131], [0.0, 10.331, 3.131], [0.0, 4.428, 3.131], [4.174, 10.331, 3.131], [4.174, 4.428, 3.131], [4.174, 5.904, 5.218], [4.174, 0.0, 5.218], [0.0, 5.904, 5.218], [0.0, 0.0, 5.218], [2.087, 1.476, 5.218], [2.087, 7.38, 5.218], [6.262, 1.476, 5.218], [6.262, 7.38, 5.218], [6.264, 3.016, 7.254], [2.073, 3.013, 7.258], [8.345, 4.466, 7.277], [8.344, 10.261, 7.297], [4.17, 4.467, 7.329], [6.245, 8.792, 7.34], [2.086, 8.791, 7.34], [4.165, 10.318, 7.353], [4.166, 0.174, 9.284], [8.338, 11.793, 9.303], [4.173, 6.066, 9.345], [6.353, 1.594, 9.375], [1.973, 1.596, 9.384], [8.351, 5.814, 9.47], [6.332, 7.473, 9.557], [2.017, 7.474, 9.556], [0.006, 3.477, 11.346], [8.338, 10.908, 11.746], [4.173, 11.119, 11.777], [4.183, 3.477, 11.836], [1.937, 8.994, 11.842], [6.4, 8.996, 11.845], [5.956, 1.424, 11.893], [6.02, 5.551, 11.928], [2.418, 1.444, 11.901], [2.333, 5.547, 11.934], [4.17, 7.404, 12.164], [8.345, 7.196, 12.193], [0.004, 11.218, 14.31], [0.007, 3.333, 14.353], [4.18, 11.191, 14.38], [4.182, 3.368, 14.413], [4.18, 7.29, 14.64], [0.006, 7.27, 14.644], [2.092, 1.363, 14.946], [6.267, 1.364, 14.946], [2.077, 9.28, 15.04], [6.279, 9.277, 15.04], [6.266, 5.29, 15.041], [2.093, 5.288, 15.039], [4.177, 5.288, 17.227], [4.181, 1.351, 17.156], [4.178, 9.288, 17.227], [0.007, 5.277, 17.206], [0.003, 1.362, 17.137], [0.005, 9.29, 17.227], [6.269, 7.289, 17.309], [6.264, 3.301, 17.256], [6.268, 11.243, 17.292], [2.089, 7.296, 17.303], [2.092, 3.292, 17.254], [2.09, 11.247, 17.297], [4.176, 7.291, 19.475], [4.176, 3.301, 19.436], [4.166, 11.241, 19.482], [0.006, 7.29, 19.468], [0.001, 3.309, 19.426], [0.018, 11.234, 19.482], [6.259, 5.296, 19.996], [6.27, 1.371, 20.02], [6.266, 9.263, 20.0], [2.093, 5.287, 19.897], [2.086, 1.376, 20.153], [2.097, 9.271, 20.09]]}, "structure_relaxed_in_r2scan": {"lattice_angstrom": [[8.349, 0.0, 0.0], [0.0, 11.807, 0.0], [-2.182, -4.693, 38.581]], "species": ["Sc", "Sc", "Sc", "Sc", "Sc", "Sc", "Sb", "Sb", "Sb", "Sb", "Sb", "Sb", "P", "In", "In", "Sc", "Sc", "Sc", "Sc", "P", "P", "Sc", "P", "Sc", "Sc", "P", "In", "In", "In", "Sc", "Sc", "Sc", "P", "Sc", "In", "P", "P", "In", "P", "P", "P", "In", "P", "P", "In", "In", "In", "In", "In", "In", "In", "P", "P", "P", "P", "In", "In", "In", "In", "P", "P", "P", "P", "In", "In", "In", "In", "P", "P", "P", "P", "In", "In", "In", "In", "P", "P", "P", "P", "In", "In", "In", "In", "P", "P", "P", "P", "In", "In", "In", "In", "P", "P", "P", "P", "In", "In", "P", "P", "P", "In", "In", "P", "In", "In", "In", "P", "P", "In", "P", "P", "In", "P", "P", "P", "Sc", "Sc", "Sc", "Sc", "Sc", "Sc", "P", "P", "Sc", "Sc", "Sc", "Sc", "Sc", "Sc", "Sb", "Sb", "Sb", "Sb", "Sb", "Sb", "Sc", "Sc", "Sc", "Sc", "Sc", "Sc", "Sc", "Sc", "Sc", "Sc", "Sc", "Sc", "Sb", "Sb", "Sb", "Sb", "Sb", "Sb", "Sc", "Sc", "Sc", "Sc", "Sc", "Sc"], "cartesian_positions_angstrom": [[2.167, 8.098, -16.228], [2.168, 0.15, -16.105], [6.403, 8.0, -16.164], [6.349, 0.05, -16.089], [2.221, 4.052, -16.129], [6.322, 4.188, -16.015], [4.248, 9.972, -15.859], [0.012, 2.1, -15.697], [0.232, 6.072, -15.665], [0.099, 9.978, -15.605], [4.333, 2.094, -15.498], [4.141, 6.147, -15.368], [6.832, 4.069, -13.481], [1.938, 1.765, -13.438], [6.869, 6.771, -13.296], [4.601, 8.628, -13.36], [6.394, 1.567, -13.107], [4.394, 4.194, -12.896], [1.817, 6.677, -12.986], [5.762, 10.871, -12.811], [2.277, 9.238, -12.606], [8.171, 10.04, -12.541], [1.98, 4.211, -12.231], [3.367, 11.465, -11.913], [8.025, 4.195, -11.318], [4.45, 1.949, -11.436], [4.501, 6.691, -11.085], [0.451, 0.963, -11.083], [8.159, 7.225, -10.853], [6.095, 0.087, -10.239], [2.068, 8.971, -9.948], [2.53, 2.702, -9.847], [8.205, 10.462, -9.688], [2.043, 5.787, -9.602], [5.986, 8.693, -9.563], [4.067, 10.53, -9.468], [4.324, 4.634, -9.335], [6.356, 2.976, -9.303], [0.417, 4.053, -8.827], [2.097, 7.552, -7.545], [2.118, 1.582, -7.413], [0.103, 11.812, -7.374], [6.246, 1.372, -7.302], [6.269, 7.458, -7.294], [4.056, 11.82, -7.249], [8.358, 6.004, -7.207], [4.193, 6.024, -7.182], [2.087, 2.952, -5.218], [2.087, 8.855, -5.218], [6.262, 2.952, -5.218], [6.262, 8.855, -5.218], [0.0, 10.331, -5.218], [0.0, 4.428, -5.218], [4.174, 10.331, -5.218], [4.174, 4.428, -5.218], [4.174, 5.904, -3.131], [4.174, 0.0, -3.131], [0.0, 5.904, -3.131], [0.0, 0.0, -3.131], [2.087, 1.476, -3.131], [2.087, 7.38, -3.131], [6.262, 1.476, -3.131], [6.262, 7.38, -3.131], [6.262, 8.855, -1.044], [6.262, 2.952, -1.044], [2.087, 8.855, -1.044], [2.087, 2.952, -1.044], [4.174, 4.428, -1.044], [4.174, 10.331, -1.044], [0.0, 4.428, -1.044], [0.0, 10.331, -1.044], [0.0, 0.0, 1.044], [0.0, 5.904, 1.044], [4.174, 0.0, 1.044], [4.174, 5.904, 1.044], [6.262, 7.38, 1.044], [6.262, 1.476, 1.044], [2.087, 7.38, 1.044], [2.087, 1.476, 1.044], [2.087, 2.952, 3.131], [2.087, 8.855, 3.131], [6.262, 2.952, 3.131], [6.262, 8.855, 3.131], [0.0, 10.331, 3.131], [0.0, 4.428, 3.131], [4.174, 10.331, 3.131], [4.174, 4.428, 3.131], [4.174, 5.904, 5.218], [4.174, 0.0, 5.218], [0.0, 5.904, 5.218], [0.0, 0.0, 5.218], [2.087, 1.476, 5.218], [2.087, 7.38, 5.218], [6.262, 1.476, 5.218], [6.262, 7.38, 5.218], [6.261, 3.022, 7.259], [2.086, 3.021, 7.26], [8.349, 4.463, 7.275], [8.347, 10.264, 7.284], [4.173, 4.474, 7.314], [6.253, 8.79, 7.357], [2.093, 8.791, 7.357], [4.174, 10.312, 7.34], [4.174, 0.17, 9.279], [8.349, 11.818, 9.283], [4.175, 5.99, 9.42], [6.348, 1.588, 9.358], [2.0, 1.588, 9.36], [8.35, 5.835, 9.464], [6.325, 7.47, 9.554], [2.026, 7.471, 9.553], [0.002, 3.56, 11.429], [8.343, 10.957, 11.738], [4.174, 11.13, 11.776], [4.181, 3.411, 11.86], [1.977, 8.986, 11.83], [6.375, 8.984, 11.83], [5.971, 1.443, 11.882], [5.99, 5.556, 11.903], [2.392, 1.455, 11.883], [2.36, 5.554, 11.906], [4.175, 7.446, 12.167], [8.351, 7.244, 12.151], [0.004, 11.21, 14.267], [0.004, 3.341, 14.348], [4.178, 11.18, 14.345], [4.18, 3.382, 14.401], [4.178, 7.286, 14.617], [0.004, 7.264, 14.583], [2.089, 1.359, 14.94], [6.269, 1.358, 14.941], [2.077, 9.271, 15.027], [6.28, 9.27, 15.034], [6.263, 5.302, 15.025], [2.094, 5.301, 15.022], [4.185, 5.298, 17.257], [4.173, 1.352, 17.2], [4.171, 9.273, 17.265], [-0.002, 5.297, 17.234], [0.01, 1.361, 17.184], [0.013, 9.28, 17.256], [6.265, 7.292, 17.323], [6.266, 3.309, 17.233], [6.267, 11.236, 17.284], [2.092, 7.284, 17.31], [2.089, 3.311, 17.23], [2.09, 11.237, 17.279], [4.175, 7.288, 19.51], [4.175, 3.305, 19.456], [4.167, 11.234, 19.516], [0.006, 7.282, 19.5], [0.007, 3.318, 19.436], [0.012, 11.235, 19.489], [6.255, 5.292, 20.034], [6.267, 1.381, 20.036], [6.268, 9.26, 20.025], [2.1, 5.289, 19.923], [2.078, 1.364, 20.167], [2.086, 9.28, 20.128]]}}, {"contact_face": "(001)", "contact_strains_percent": [-1.0, -6.7], "area_angstrom2": 98.6, "formula": "In47P52Sb24Sc56", "electron_barrier_eV": 0.2, "hole_barrier_eV": 1.14, "interface_energy_J_per_m2": -1.01, "rough_electron_barriers_at_the_semiconductors_upper_and_lower_faces_from_the_field_in_its_middle_eV": [0.36, 0.04], "depth_of_the_deepest_atom_whose_bonding_differs_from_the_bulks_angstrom": 4.3, "k_mesh": [4, 2, 1], "largest_force_eV_per_angstrom": 0.109, "relaxation_settled": true, "thickest_mixed_layer_angstrom": 6.2, "contact_atoms": 80, "contact_atoms_over_3.6_angstrom_from_the_semiconductors": 44, "structure_from_the_learned_potential": {"lattice_angstrom": [[0.0, 5.904, 0.0], [-16.698, 0.0, 0.0], [-5.275, 0.188, 43.628]], "species": ["Sc", "Sc", "Sc", "Sc", "Sb", "Sb", "Sc", "Sb", "Sc", "Sb", "Sb", "Sb", "Sc", "P", "Sc", "Sc", "In", "P", "In", "Sc", "P", "Sc", "Sc", "P", "P", "P", "Sc", "Sc", "In", "P", "In", "P", "In", "In", "P", "In", "In", "P", "P", "P", "In", "In", "P", "In", "P", "In", "P", "P", "In", "In", "In", "In", "In", "In", "P", "P", "P", "P", "In", "In", "In", "In", "P", "P", "P", "P", "In", "In", "In", "In", "P", "P", "P", "P", "In", "In", "In", "In", "P", "P", "P", "P", "In", "In", "In", "In", "P", "P", "P", "P", "In", "In", "In", "In", "P", "P", "P", "P", "In", "P", "P", "In", "P", "In", "In", "P", "In", "P", "Sc", "In", "In", "Sc", "Sc", "Sc", "In", "In", "P", "P", "P", "Sc", "Sc", "Sc", "Sc", "P", "Sc", "P", "Sb", "Sc", "P", "Sc", "Sc", "Sb", "Sc", "Sb", "Sb", "Sb", "Sb", "Sc", "Sc", "P", "Sc", "Sc", "Sc", "Sc", "Sc", "Sc", "Sc", "Sc", "Sc", "Sb", "Sb", "Sb", "Sb", "Sb", "Sb", "Sc", "Sc", "Sc", "Sc", "Sc", "Sc", "Sc", "Sc", "Sc", "Sc", "Sc", "Sc", "Sb", "Sb", "Sb", "Sb", "Sb", "Sb", "Sc", "Sc", "Sc", "Sc", "Sc", "Sc"], "cartesian_positions_angstrom": [[-9.706, 5.233, -17.561], [-12.51, 2.284, -17.525], [-7.035, 2.332, -17.414], [-4.116, 5.093, -17.334], [-1.332, 5.216, -17.258], [-4.211, 2.143, -17.198], [-1.338, 2.254, -17.174], [-12.469, 5.237, -17.21], [-15.269, 5.214, -17.101], [-15.259, 2.267, -17.155], [-6.954, 5.261, -17.056], [-9.791, 2.264, -16.778], [-5.873, 0.633, -14.709], [-3.757, 5.24, -14.557], [-3.528, 2.729, -14.547], [-12.875, 5.751, -14.485], [-12.014, 2.648, -14.341], [-15.3, 5.159, -14.374], [-7.322, 3.067, -14.262], [-1.172, 5.416, -14.379], [-1.088, 2.337, -14.351], [-15.234, 2.458, -14.234], [-9.418, 0.953, -13.819], [-10.976, 4.754, -13.227], [-7.286, 5.368, -12.971], [-4.886, 2.076, -12.562], [-4.795, 4.839, -12.144], [-9.034, 3.832, -11.857], [-2.305, 1.31, -11.906], [-14.435, 1.571, -11.754], [-16.44, 5.747, -11.712], [-10.132, 1.548, -11.3], [-12.32, 0.126, -11.308], [-7.641, 0.809, -10.732], [-4.212, 4.468, -9.604], [-2.075, 2.913, -9.583], [-14.628, 2.897, -9.512], [-16.655, 4.428, -9.478], [-8.325, 4.484, -9.357], [-12.562, 4.448, -9.345], [-6.234, 2.907, -9.342], [-10.482, 3.028, -9.167], [-2.086, 1.51, -7.382], [-4.116, 5.846, -7.376], [-14.637, 1.504, -7.356], [-0.021, 5.891, -7.342], [-10.457, 1.432, -7.251], [-6.204, 1.452, -7.254], [-12.599, 0.016, -7.254], [-8.323, 0.049, -7.218], [-10.436, 2.952, -5.218], [-6.262, 2.952, -5.218], [-2.087, 2.952, -5.218], [-14.611, 2.952, -5.218], [-12.524, 4.428, -5.218], [-8.349, 4.428, -5.218], [-4.174, 4.428, -5.218], [0.0, 4.428, -5.218], [-8.349, 0.0, -3.131], [-4.174, 0.0, -3.131], [0.0, 0.0, -3.131], [-12.524, 0.0, -3.131], [-10.436, 1.476, -3.131], [-6.262, 1.476, -3.131], [-2.087, 1.476, -3.131], [-14.611, 1.476, -3.131], [-6.262, 2.952, -1.044], [-2.087, 2.952, -1.044], [-14.611, 2.952, -1.044], [-10.436, 2.952, -1.044], [-8.349, 4.428, -1.044], [-4.174, 4.428, -1.044], [0.0, 4.428, -1.044], [-12.524, 4.428, -1.044], [-4.174, 0.0, 1.044], [0.0, 0.0, 1.044], [-12.524, 0.0, 1.044], [-8.349, 0.0, 1.044], [-6.262, 1.476, 1.044], [-2.087, 1.476, 1.044], [-14.611, 1.476, 1.044], [-10.436, 1.476, 1.044], [-2.087, 2.952, 3.131], [-14.611, 2.952, 3.131], [-10.436, 2.952, 3.131], [-6.262, 2.952, 3.131], [-4.174, 4.428, 3.131], [0.0, 4.428, 3.131], [-12.524, 4.428, 3.131], [-8.349, 4.428, 3.131], [0.0, 0.0, 5.218], [-12.524, 0.0, 5.218], [-8.349, 0.0, 5.218], [-4.174, 0.0, 5.218], [-2.087, 1.476, 5.218], [-14.611, 1.476, 5.218], [-10.436, 1.476, 5.218], [-6.262, 1.476, 5.218], [-10.654, 3.152, 7.097], [-8.304, 4.212, 7.19], [-12.727, 4.544, 7.276], [-14.702, 2.87, 7.374], [-4.075, 4.336, 7.361], [-2.004, 2.754, 7.466], [-6.12, 2.679, 7.487], [-16.656, 4.726, 7.615], [-8.558, 0.14, 8.878], [-10.512, 1.703, 9.083], [-16.58, 1.085, 9.17], [-3.206, 0.099, 9.24], [-13.875, 5.56, 9.43], [-8.307, 2.974, 9.866], [-4.057, 2.997, 9.934], [-0.888, 4.21, 10.075], [-13.352, 2.639, 10.115], [-6.032, 0.81, 10.196], [-9.881, 4.721, 10.79], [-6.098, 4.131, 11.013], [-15.836, 2.52, 11.282], [-11.24, 0.838, 11.295], [-15.46, 4.944, 12.278], [-3.889, 5.324, 12.312], [-7.984, 5.237, 12.39], [-1.287, 5.186, 12.564], [-1.25, 2.01, 12.642], [-3.726, 2.243, 12.616], [-8.978, 2.042, 12.653], [-11.191, 3.787, 12.759], [-12.951, 5.504, 12.845], [-6.217, 2.361, 12.918], [-13.932, 1.913, 13.034], [-9.45, 5.283, 15.092], [-1.157, 5.239, 15.204], [-15.094, 5.657, 15.26], [-3.951, 5.275, 15.267], [-12.165, 2.547, 15.282], [-1.089, 2.324, 15.44], [-3.959, 2.324, 15.362], [-12.279, 5.506, 15.54], [-6.544, 2.384, 15.53], [-9.124, 2.364, 15.556], [-6.684, 5.35, 15.712], [-15.012, 2.71, 15.901], [-12.204, 2.489, 18.154], [-9.433, 5.363, 18.055], [-1.078, 2.456, 18.241], [-15.004, 5.474, 18.162], [-6.63, 2.388, 18.089], [-3.858, 5.368, 18.15], [-9.415, 2.413, 18.638], [-6.655, 5.346, 18.673], [-14.982, 2.51, 18.761], [-12.21, 5.441, 18.653], [-3.868, 2.414, 18.664], [-1.084, 5.4, 18.678], [-10.821, 0.97, 20.906], [-8.045, 3.872, 20.893], [-16.386, 0.989, 20.913], [-13.587, 3.987, 20.931], [-5.26, 0.934, 20.893], [-2.475, 3.913, 20.891], [-10.817, 3.922, 20.871], [-8.047, 0.921, 20.887], [-16.383, 3.956, 20.941], [-13.594, 1.023, 20.924], [-5.257, 3.886, 20.903], [-2.477, 0.957, 20.91], [-12.23, 2.475, 23.149], [-9.44, 5.374, 23.139], [-1.069, 2.459, 23.127], [-14.987, 5.436, 23.136], [-6.651, 2.412, 23.138], [-3.861, 5.38, 23.134], [-9.438, 2.428, 23.6], [-6.644, 5.363, 23.564], [-14.995, 2.479, 23.813], [-12.215, 5.422, 23.685], [-3.865, 2.431, 23.614], [-1.078, 5.413, 23.608]]}, "structure_relaxed_in_r2scan": {"lattice_angstrom": [[0.0, 5.904, 0.0], [-16.698, 0.0, 0.0], [-5.184, 0.22, 43.609]], "species": ["Sc", "Sc", "Sc", "Sc", "Sb", "Sb", "Sc", "Sb", "Sc", "Sb", "Sb", "Sb", "Sc", "P", "Sc", "Sc", "In", "P", "In", "Sc", "P", "Sc", "Sc", "P", "P", "P", "Sc", "Sc", "In", "P", "In", "P", "In", "In", "P", "In", "In", "P", "P", "P", "In", "In", "P", "In", "P", "In", "P", "P", "In", "In", "In", "In", "In", "In", "P", "P", "P", "P", "In", "In", "In", "In", "P", "P", "P", "P", "In", "In", "In", "In", "P", "P", "P", "P", "In", "In", "In", "In", "P", "P", "P", "P", "In", "In", "In", "In", "P", "P", "P", "P", "In", "In", "In", "In", "P", "P", "P", "P", "In", "P", "P", "In", "P", "In", "In", "P", "In", "P", "Sc", "In", "In", "Sc", "Sc", "Sc", "In", "In", "P", "P", "P", "Sc", "Sc", "Sc", "Sc", "P", "Sc", "P", "Sb", "Sc", "P", "Sc", "Sc", "Sb", "Sc", "Sb", "Sb", "Sb", "Sb", "Sc", "Sc", "P", "Sc", "Sc", "Sc", "Sc", "Sc", "Sc", "Sc", "Sc", "Sc", "Sb", "Sb", "Sb", "Sb", "Sb", "Sb", "Sc", "Sc", "Sc", "Sc", "Sc", "Sc", "Sc", "Sc", "Sc", "Sc", "Sc", "Sc", "Sb", "Sb", "Sb", "Sb", "Sb", "Sb", "Sc", "Sc", "Sc", "Sc", "Sc", "Sc"], "cartesian_positions_angstrom": [[-9.786, 5.141, -17.559], [-12.584, 2.228, -17.474], [-7.13, 2.336, -17.376], [-4.196, 5.125, -17.292], [-1.401, 5.201, -17.2], [-4.291, 2.163, -17.199], [-1.422, 2.231, -17.206], [-12.534, 5.194, -17.091], [-15.334, 5.194, -17.097], [-15.334, 2.241, -17.107], [-7.036, 5.248, -17.005], [-9.853, 2.185, -16.739], [-5.901, 0.671, -14.716], [-3.822, 5.228, -14.615], [-3.559, 2.707, -14.557], [-13.011, 5.933, -14.361], [-11.924, 2.734, -14.41], [-15.374, 5.123, -14.375], [-7.264, 3.089, -14.141], [-1.258, 5.381, -14.307], [-1.128, 2.357, -14.327], [-15.29, 2.494, -14.234], [-9.442, 1.004, -13.807], [-11.012, 4.834, -13.285], [-7.324, 5.422, -12.991], [-4.958, 2.155, -12.578], [-4.731, 5.001, -12.187], [-9.108, 3.902, -11.862], [-2.369, 1.206, -11.907], [-14.321, 1.546, -11.823], [-16.388, 5.821, -11.704], [-10.05, 1.565, -11.249], [-12.209, 0.153, -11.278], [-7.582, 0.816, -10.705], [-4.173, 4.47, -9.611], [-2.056, 2.885, -9.644], [-14.576, 2.902, -9.559], [-16.628, 4.416, -9.516], [-8.274, 4.474, -9.357], [-12.508, 4.444, -9.346], [-6.178, 2.902, -9.35], [-10.42, 3.028, -9.129], [-2.06, 1.514, -7.389], [-4.093, 5.838, -7.396], [-14.621, 1.513, -7.375], [0.002, 5.88, -7.369], [-10.44, 1.414, -7.227], [-6.181, 1.448, -7.242], [-12.591, 0.011, -7.265], [-8.288, 0.038, -7.234], [-10.436, 2.952, -5.218], [-6.262, 2.952, -5.218], [-2.087, 2.952, -5.218], [-14.611, 2.952, -5.218], [-12.524, 4.428, -5.218], [-8.349, 4.428, -5.218], [-4.174, 4.428, -5.218], [0.0, 4.428, -5.218], [-8.349, 0.0, -3.131], [-4.174, 0.0, -3.131], [0.0, 0.0, -3.131], [-12.524, 0.0, -3.131], [-10.436, 1.476, -3.131], [-6.262, 1.476, -3.131], [-2.087, 1.476, -3.131], [-14.611, 1.476, -3.131], [-6.262, 2.952, -1.044], [-2.087, 2.952, -1.044], [-14.611, 2.952, -1.044], [-10.436, 2.952, -1.044], [-8.349, 4.428, -1.044], [-4.174, 4.428, -1.044], [0.0, 4.428, -1.044], [-12.524, 4.428, -1.044], [-4.174, 0.0, 1.044], [0.0, 0.0, 1.044], [-12.524, 0.0, 1.044], [-8.349, 0.0, 1.044], [-6.262, 1.476, 1.044], [-2.087, 1.476, 1.044], [-14.611, 1.476, 1.044], [-10.436, 1.476, 1.044], [-2.087, 2.952, 3.131], [-14.611, 2.952, 3.131], [-10.436, 2.952, 3.131], [-6.262, 2.952, 3.131], [-4.174, 4.428, 3.131], [0.0, 4.428, 3.131], [-12.524, 4.428, 3.131], [-8.349, 4.428, 3.131], [0.0, 0.0, 5.218], [-12.524, 0.0, 5.218], [-8.349, 0.0, 5.218], [-4.174, 0.0, 5.218], [-2.087, 1.476, 5.218], [-14.611, 1.476, 5.218], [-10.436, 1.476, 5.218], [-6.262, 1.476, 5.218], [-10.618, 3.192, 7.074], [-8.286, 4.249, 7.191], [-12.75, 4.513, 7.28], [-14.776, 2.83, 7.425], [-3.997, 4.364, 7.378], [-1.882, 2.784, 7.442], [-6.069, 2.734, 7.485], [-16.572, 4.922, 7.607], [-8.622, 0.099, 8.951], [-10.48, 1.767, 9.082], [-16.726, 0.966, 9.343], [-3.174, -0.023, 9.395], [-14.017, 5.532, 9.376], [-8.198, 2.908, 9.866], [-4.112, 2.879, 9.981], [-0.809, 4.04, 9.979], [-13.295, 2.648, 10.124], [-6.045, 0.706, 10.204], [-9.886, 4.611, 10.777], [-6.109, 4.091, 11.064], [-15.818, 2.491, 11.31], [-11.222, 0.746, 11.216], [-15.429, 4.895, 12.251], [-3.883, 5.217, 12.375], [-8.021, 5.146, 12.424], [-1.261, 5.238, 12.465], [-1.299, 2.138, 12.646], [-3.778, 2.193, 12.653], [-9.002, 1.94, 12.647], [-11.136, 3.767, 12.834], [-12.902, 5.488, 12.857], [-6.252, 2.282, 12.938], [-13.909, 1.878, 13.025], [-9.443, 5.232, 15.108], [-1.146, 5.293, 15.147], [-15.074, 5.578, 15.244], [-3.946, 5.29, 15.284], [-12.175, 2.503, 15.279], [-1.122, 2.36, 15.418], [-3.981, 2.346, 15.398], [-12.278, 5.468, 15.557], [-6.574, 2.393, 15.527], [-9.153, 2.315, 15.563], [-6.68, 5.299, 15.713], [-15.032, 2.594, 15.87], [-12.224, 2.463, 18.145], [-9.414, 5.348, 18.039], [-1.085, 2.461, 18.221], [-15.002, 5.451, 18.127], [-6.649, 2.38, 18.076], [-3.858, 5.369, 18.14], [-9.429, 2.397, 18.631], [-6.643, 5.342, 18.681], [-14.998, 2.492, 18.754], [-12.205, 5.419, 18.645], [-3.876, 2.416, 18.644], [-1.084, 5.399, 18.664], [-10.824, 0.958, 20.902], [-8.045, 3.868, 20.889], [-16.39, 0.977, 20.912], [-13.604, 3.974, 20.927], [-5.256, 0.936, 20.903], [-2.472, 3.907, 20.906], [-10.828, 3.905, 20.874], [-8.04, 0.917, 20.889], [-16.392, 3.939, 20.948], [-13.598, 1.013, 20.924], [-5.256, 3.887, 20.911], [-2.483, 0.955, 20.92], [-12.23, 2.466, 23.155], [-9.45, 5.368, 23.145], [-1.073, 2.437, 23.146], [-15.004, 5.429, 23.13], [-6.648, 2.404, 23.157], [-3.857, 5.369, 23.174], [-9.44, 2.425, 23.593], [-6.654, 5.345, 23.606], [-14.99, 2.486, 23.848], [-12.244, 5.407, 23.716], [-3.866, 2.416, 23.651], [-1.072, 5.38, 23.687]]}}], "notes_on_the_results": {"notes": ["in cells 1, 2 and 3 the two interfaces together are rich in the semiconductor's anions, as the search could choose among a face's endings and add atoms; a real contact with fewer to draw on could have another barrier", "at electron barriers under 0.09 eV the Fermi level is inside r²SCAN's own conduction band, whose electrons may hold the barrier up", "in all of its cells the two crystals have mixed, so the interface isn't abrupt: the barrier there is that of the mixed layer found, and not of the contact's own crystal and face, and the interface energy includes the heat of that reaction, as far as this thin cell and short search let it go", "the search could add or remove atoms at the chemical potentials given, as if from a reservoir, and the interface energy includes what that gained; had the two crystals been their only source, with pure elements left over, the same cells would give −0.35 J/m², or less if those elements reacted in turn"]}, "run_times": ["structure search with the learned potential PET-MAD, 3 runs (131 to 179 atoms): 858 to 1,016 s each on 16 vCPUs (AMD EPYC).", "r²SCAN relaxation in our DFT code, 3 runs (131 to 179 atoms): 140 to 380 s each on 16 vCPUs (AMD EPYC).", "r²SCAN single point in our DFT code (131 atoms): 427 s on 16 vCPUs (AMD EPYC).", "r²SCAN single point in our DFT code (159 atoms): 178 s on 16 vCPUs (Intel Xeon).", "r²SCAN single point in our DFT code (179 atoms): 96 s on 60 vCPUs (AMD EPYC)."]}